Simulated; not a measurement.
{"formula": "LaTaS4", "space_group": "I4_1/amd", "property": "orbital make-up of the electronic states", "method": {"name": "r²SCAN+rVV10, with Löwdin's projections of the states", "program": "our DFT code", "known_error": "In our tests on 61 crystals, our DFT code and VASP agreed within 0.05 eV on a centre and 1 point on a share nine times in ten, but another choice of orbitals often changes a share by 10 to 60% of itself, and typically moves a centre by 0.1 eV, or by 0.3 for an early metal's d and 0.7 for a metal's p."}, "notes": ["Our DFT code projects the states on free atoms' orbitals, made orthogonal by Löwdin's method, and our own script averages over energy, so counts and shares are approximate.", "A shell's centre is the mean energy of the middle 80% of its filled states, over all its element's atoms, and its marks are the means around their 10% and 90% points. Its count includes its share of the bonds, so a formally empty shell has one too.", "The shares of the highest filled and the lowest empty state are means over any states that are degenerate with them. Those within 0.3 eV can differ, since a flatter band nearby can outweigh that state.", "The rest of the states lies in shells that aren't named, such as most elements' outer s, or in no orbital, as between the atoms. Most metals' empty p shells aren't projected on, so their neighbours' counts and shares take in part of that weight.", "The d shell of La is wide enough to take in part of the neighbours' states, so its weight in the filled states can be too high.", "The f shell of La is empty in the free atom, so its count is mixed in from other states, and its weight in the filled states depends much on the projection.", "These states are calculated without spin–orbit coupling, which would split Ta 5d.", "The remaining notes are on the crystal's structure and ground state.", "The gap in r²SCAN+rVV10 is typically 20 to 30% too narrow, by our tests."], "structure": {"origin_choice": 2, "cell": {"a": 9.308, "c": 7.774}, "sites": [["La", "4a", 0, 0.75, 0.125], ["Ta", "4b", 0, 0.25, 0.375], ["S", "16h", 0, 0.0616, 0.1924]], "relaxed_in": "r²SCAN+rVV10", "starting_structure": "a calculated one from the Alexandria database"}, "values": {"filled_shells": {"La 5d": {"electrons_per_atom": 1.7, "centre_eV": null, "lower_mark_eV": null, "upper_mark_eV": -1.0}, "La 4f": {"electrons_per_atom": 0.2, "centre_eV": -1.51, "lower_mark_eV": -4.8, "upper_mark_eV": -0.5}, "Ta 5d": {"electrons_per_atom": 3.6, "centre_eV": null, "lower_mark_eV": null, "upper_mark_eV": -1.5}, "S 3p": {"electrons_per_atom": 4.6, "centre_eV": -1.95, "lower_mark_eV": -3.5, "upper_mark_eV": -0.6}}, "shares_within_0.3_eV_of_the_valence_band_top_percent": {"S 3p": 97, "La 4f": 1, "the rest": 1}, "shares_within_0.3_eV_of_the_conduction_band_bottom_percent": {"Ta 5d": 54, "La 5d": 31, "S 3p": 8, "La 4f": 2, "the rest": 5}, "shares_of_the_highest_filled_state_percent": {"S 3p": 99, "the rest": 1}, "shares_of_the_lowest_empty_state_percent": {"Ta 5d": 58, "La 5d": 34, "S 3p": 4, "the rest": 4}}, "ground_state": {"method": "r²SCAN+rVV10", "program": "our DFT code", "energy_above_hull_meV_per_atom": 68, "magnetic_order": "none"}, "notes_on_the_results": {"notes": ["Part of La 5d lies far down, among the s bands, which pull its lower mark down to −11.6 eV, and can pull its centre too, which comes out at −3.42 eV, so neither is given as a value.", "Part of Ta 5d lies far down, among the s bands, which pull its lower mark down to −8.8 eV, and can pull its centre too, which comes out at −2.89 eV, so neither is given as a value.", "Energies are from the valence-band top, and states are counted down to −12 eV, or −17 for La 5d, Ta 5d and S 3p. A shell may have gaps between its marks, so its centre is a mean and needn't be a level. Weight in a distant band can pull a mark far out, and the centre too."]}, "run_times": {"this_property": ["Our DFT code, r²SCAN+rVV10 single point with density of states (12 atoms, 5×5×5 k-mesh, 10×10×10 k-mesh for the density of states): 22 s on 16 vCPUs (AMD EPYC)."]}}